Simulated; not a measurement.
{"formula": "BaAl4S7", "space_group": "Pmn2_1", "property": "point defect", "of": {"defect": "Al vacancy", "site": ["Al", "4b", 0.2479, 0.1848, 0.4179]}, "method": {"name": "r²SCAN supercell at one k-point, searched from several starting structures in PBEsol, corrected for its size, and set against HSE06's band edges", "program": "VASP 6.6.1, with our DFT code for the band edges and the permittivity, and pydefect 0.10.1 for the correction", "known_error": "This sort of defect wasn't checked systematically, but donors' levels deeper than 0.1 eV were 0.4 eV from measured ones on average, and anion vacancies' 0.6 eV; formation energies were 0.5 eV off for Schottky and Frenkel pairs, nearly all in halides, and a like calculation of neutral oxygen vacancies was 0.8 eV off."}, "notes": ["The remaining notes are on the crystal's structure and ground state.", "The gap in r²SCAN is typically 20 to 30% too narrow, by our tests."], "caution": "Some of these results are doubtful; see the notes after them.", "structure": {"cell": {"a": 14.908, "b": 6.253, "c": 5.924}, "sites": [["Ba", "2a", 0, 0.1566, 0], ["Al", "4b", 0.1194, 0.6711, 0.4009], ["Al", "4b", 0.2479, 0.1848, 0.4179], ["S", "2a", 0, 0.856, 0.5152], ["S", "4b", 0.1168, 0.3283, 0.5058], ["S", "4b", 0.1193, 0.6939, 0.0232], ["S", "4b", 0.2511, 0.1672, 0.0286]], "relaxed_in": "r²SCAN", "starting_structure": "a measured one from the Crystallography Open Database"}, "values": {"host_band_gap_eV": 4.15, "stable_charges": [3, 2, 1, -1, -3], "transition_levels": [{"charges": "+3/+2", "above_valence_band_eV": 0.28, "below_conduction_band_eV": 3.88}, {"charges": "+2/+1", "above_valence_band_eV": 0.69, "below_conduction_band_eV": 3.46}, {"charges": "+1/-1", "above_valence_band_eV": 1.38, "below_conduction_band_eV": 2.77}, {"charges": "-1/-3", "above_valence_band_eV": 2.12, "below_conduction_band_eV": 2.04}], "formation_energy_with_fermi_level_at_valence_band_top_eV": {"+3": -0.39, "+2": -0.12, "+1": 0.57, "0": 2.22, "-1": 3.33, "-2": 5.78, "-3": 7.56}, "formation_energy_with_fermi_level_in_mid_gap_eV": 1.25, "growth_for_these_energies": {"favours_the_defect": "most", "chemical_potentials_from_elements_at_0_K_eV": {"Al": -3.11}, "in_equilibrium_with": ["elemental S", "solid BaAl₂S₄ (structure by analogy)"]}, "opposite_growth": {"chemical_potentials_from_elements_at_0_K_eV": {"Al": 0.0}, "in_equilibrium_with": ["elemental Al"], "adds_to_formation_energy_eV": 3.11}, "unpaired_electrons": {"+3": 0, "+2": 1, "+1": 0, "-1": 0, "-3": 0}, "capture_of_a_carrier": {"charge_before": -2, "captures": "electron", "zero_phonon_line_eV": 2.37, "relaxation_energy_eV": 0.52, "mean_phonon_energy_meV": 38, "huang_rhys_factor": 13.8, "classical_barrier_to_nonradiative_capture_eV": 1.63, "emission_peak_if_radiative_eV": 1.85, "emission_width_at_300_K_eV": 0.42}}, "ground_state": {"method": "r²SCAN", "program": "our DFT code", "energy_above_hull_meV_per_atom": 0, "magnetic_order": "none"}, "notes_on_the_results": {"notes": ["Charges from +3 to −3 were calculated, in a supercell of 96 atoms whose images lie 12.5 Å apart. There, at one mean-value k-point, away from Γ, VASP relaxed 51 defect structures with PBEsol, and then, with r²SCAN, the best at each charge that the defect held. A relaxation stops, often at its first step in the second functional, once it is predicted to gain under 4 meV more in the first or 8 meV in the second, and that gain is counted. One that runs out of steps may have up to 50 meV left. The size correction (after Kumagai and Oba) uses a static permittivity of 11.4 to 14.5 by axis. Of two sites it is on the one that is lowest at a charge of −3, by 0.60 eV in PBEsol. Its other charges were started only there, and on another site its levels may differ.", "Aligned by the mean electrostatic potential, HSE06's valence-band top lies 0.46 eV below r²SCAN's, and its conduction-band bottom 0.11 eV above r²SCAN's, whose gap is 3.58 eV with the supercell's settings. Unless it is said below, a deep level stays put while those edges move, so its depth changes by that edge's shift.", "The level (+1/−1) takes more than one electron at once (negative U), and there the charge 0 lies 0.27 eV higher. The level (−1/−3) takes more than one electron at once (negative U), and there the charge −2 lies 0.33 eV higher.", "At a charge of −3, its 4 nearest S (at first 2.21 to 2.31 Å away) move about 0.05 Å outwards. At a charge of −1, one S atom nearby moves 1.1 Å towards the site, and then has 1 S at 2.09 Å and 1 Al at 2.26 Å, while one other S atom moves 0.8 Å towards the site. At a charge of +1, one S atom nearby moves 2.2 Å, into the empty site, and then has 2 S at 2.04 to 2.11 Å. At a charge of +2, with one unpaired electron and 80% of the atoms' spin on two S, one S atom nearby moves 2.3 Å, into the empty site, and then has 2 S at 2.03 to 2.12 Å. At a charge of +3, one S atom nearby moves 2.3 Å, into the empty site, and then has 3 S at 2.02 to 2.18 Å.", "At a charge of −2 the defect can capture an electron from the conduction-band bottom, which frees 2.37 eV. The atoms then move, by 4.1 amu^½ Å in mass-weighted distance, and give 0.52 eV to phonons, so the emission peaks at 1.85 eV. Of that relaxation, 0.20 eV is the correction for the cell's size, mostly for the ions' polarisation beyond it. The motion and its forces are only those within the cell. By the forces that set off that motion, the phonons' mean energy is 38 meV, and so the Huang–Rhys factor is 14. That makes the band 0.33 eV wide at half its height in the cold, and 0.42 eV at 300 K. The two states' parabolas cross 1.6 eV up, which is the classical barrier to capture without light. Any error in HSE06's gap passes into these energies. This capture is at the level (−2/−3), 1.78 eV above the valence-band top and 2.37 eV below the conduction-band bottom. That isn't among the levels above, since the state at a charge of −2 misses being stable by 0.33 eV where it comes nearest. In that state, with one unpaired electron and 81% of the atoms' spin on two S, its 4 nearest S (at first 2.21 to 2.31 Å away) move about 0.05 Å outwards. Stiff modes rule the phonons' mean energy, so the Huang–Rhys factor is a lower bound. In our tests in GaN, this method's emission peaks were 0.15 to 0.9 eV too low.", "At a charge of −1 or above, the vacancy's holes can bond the anions around it in many ways. So further starting structures brought those anions together, or moved one towards the empty site. The most promising new structures, if any, were also relaxed in r²SCAN, and count where it finds them clearly lower. A still lower one isn't ruled out. That near the valence-band top, and at so high a charge, (+3/+2) may not lie in the gap at all, given the error of the correction for the cell's size.", "With the Fermi level less than 0.13 eV above the valence-band top, or less than 1.63 eV below the conduction-band bottom, its energy is below zero, so it would form until it had pushed the Fermi level back.", "The level (+3/+2) lies inside r²SCAN's own valence band, and would leave the gap if it moved with that edge to HSE06's. By this method, the last hole at a charge of +3 is bound hardly more deeply, if at all, than one that traps itself in the perfect crystal, which gains 0.49 eV with its self-interaction avoided. So it may belong or pass to the host, and that charge may not be stable. At a charge of +3 it has in effect become S on Al's site beside a vacancy of S. No barrier to that change was calculated, so a plain vacancy may persist, with other levels. Only the nearest neighbours are listed, so longer bonds may be left out. HSE06 often makes so wide a gap too narrow, by a few tenths of an eV or, in the widest, by over 2 eV, so levels may lie further from one edge or both than is given, and one just inside the true gap may be missed. The edges' error also passes into the formation energies of charged states, and of those with a shallow or localised carrier."]}, "run_times": {"this_property": ["Our DFT code, r²SCAN single point (24 atoms, 18 k-points): 18 s on 4 vCPUs (AMD EPYC).", "Our DFT code, HSE06 single point with band energies (24 atoms, 12 k-points, bands at 3 k-points): 92 s on 16 vCPUs (AMD EPYC).", "Our DFT code, r²SCAN single point with band energies (24 atoms, 36 k-points, bands at 4 k-points): 26 s on 4 vCPUs (AMD EPYC).", "Our DFT code, r²SCAN DFPT Γ-point phonons, permittivity and Born charges with their ground state (24 atoms, 18 k-points, further k-points of its own for the field's response): 72 s on 16 vCPUs (AMD EPYC).", "Our DFT code, r²SCAN DFPT Γ-point phonons with their ground state (24 atoms, 72 k-points): 2.1 min on 16 vCPUs (AMD EPYC).", "pydefect, finite-size charge corrections, 59 runs: 2 to 3 s each on 4 vCPUs, summing to 2.4 min.", "Its runs, timed or not, include those on the perfect crystal, and any on an element, but not those behind its hull of competing phases."]}}